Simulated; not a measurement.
{"formula": "Cs2AgZn(SCN)5", "space_group": "Pmn2_1", "property": "spin–orbit splittings at the band edges", "method": {"name": "r²SCAN with spin–orbit coupling", "program": "dft", "known_error": "In our tests on 11 semiconductors with no atom heavier than tellurium, r²SCAN's split-off energies were typically 5% under the measured ones (in Carrier and Wei, arXiv:cond-mat/0403409), while its gaps are usually too narrow, and its spin splittings have had only one test against measurement (Sakano et al., arXiv:1205.3005)."}, "notes": ["The bands, and so the gap, were made self-consistent with spin–orbit coupling, with no atom moved.", "Coordinates of k are in the reciprocal axes of the conventional cell.", "The remaining notes are on the crystal's structure and ground state.", "r²SCAN puts Cu's and Ag's filled d levels too high, so such a compound's gap is typically 0.6 to 1.1 eV too narrow, and can close."], "structure": {"cell": {"a": 10.896, "b": 5.961, "c": 13.302}, "sites": [["Cs", "4b", 0.2305, 0.0171, 0], ["Ag", "2a", 0, 0.4667, 0.3202], ["Zn", "2a", 0, 0.9846, 0.7366], ["C", "2a", 0, 0.0068, 0.2188], ["C", "2a", 0, 0.3475, 0.9033], ["C", "2a", 0, 0.344, 0.5723], ["C", "4b", 0.2096, 0.6366, 0.742], ["N", "2a", 0, 0.1687, 0.6131], ["N", "2a", 0, 0.1905, 0.8493], ["N", "2a", 0, 0.9846, 0.1313], ["N", "4b", 0.1473, 0.7975, 0.7403], ["S", "2a", 0, 0.0349, 0.3417], ["S", "2a", 0, 0.5478, 0.9841], ["S", "2a", 0, 0.58, 0.5123], ["S", "4b", 0.2056, 0.5869, 0.2414]], "relaxed_in": "r²SCAN", "starting_structure": "a measured one from the Crystallography Open Database"}, "values": {"r²SCAN_gap_without_the_coupling_eV": 3.35, "r²SCAN_gap_with_the_coupling_eV": 3.34, "valence_top_at": "near k = (0.33, 0.5, 0)", "conduction_bottom_at": "zone-boundary point k = (0, 0.5, 0)", "valence_spin_splitting_meV": 1, "conduction_spin_splitting_meV": 0, "conduction_spin_splitting_coefficient_α_eV_Å": "under 0.05"}, "ground_state": {"method": "r²SCAN", "program": "dft", "energy_above_hull_meV_per_atom": 169, "magnetic_order": "none"}, "notes_on_the_results": {"notes": ["Without the coupling, neither edge is a threefold level that lies clear of the other bands, so no split-off energy is given.", "Spins at the valence edge: the band's two branches lie 1.2 meV apart. The edge lies 0.096 Å⁻¹ from the zone-boundary point k = (0.5, 0.5, 0), where time reversal makes them meet, and 2.9 meV higher than the band there. That is more than the splitting, so the edge has been moved by something else, and no linear coefficient describes it.", "Spins at the conduction edge: the band's two branches lie within 1 meV of each other. Near the zone-boundary point k = (0, 0.5, 0) they have no splitting that is linear in k, or one with a coefficient under 0.05 eV Å. The fit gives about 0.008, which is too small to be resolved here."]}, "run_times": {"this_property": ["r²SCAN+SOC single point with band energies (38 atoms, 12 k-points, with a search for the band edges over many further k-points): 5.0 min on 16 vCPUs (Intel Xeon)."]}}